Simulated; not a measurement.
{"formula": "V3NiRu4", "space_group": "I4/mmm", "property": "magnetic moments under pressure", "method": {"name": "r²SCAN, from cells of slightly less and more volume with the shape and atoms relaxed, at 0 K", "program": "dft", "known_error": "In our tests of r²SCAN on three strongly magnetic metals, the net moment's fall with pressure was within 12% of the measured one in two of them, but three times too small in YFe₂, and in 29 crystals whose d ln m/d ln V was 1 or more, another meta-GGA found no magnetic order in half, and typically differed by a factor of two in the rest."}, "notes": ["The remaining notes are on the crystal's structure and ground state.", "r²SCAN can give a metal moments that are too large, or that the real one lacks, and can choose the wrong order."], "structure": {"cell": {"a": 4.214, "c": 11.769}, "sites": [["V", "2a", 0, 0, 0], ["V", "4e", 0, 0, 0.2608], ["Ni", "2b", 0, 0, 0.5], ["Ru", "8g", 0, 0.5, 0.1286]], "relaxed_in": "r²SCAN", "starting_structure": "a calculated one from the Alexandria database"}, "values": {"log_moment_slope_with_log_volume": 6.22, "hydrostatic_bulk_modulus_GPa": 263}, "ground_state": {"method": "r²SCAN", "program": "dft", "energy_above_hull_meV_per_atom": 30, "magnetic_order": "ferromagnetic"}, "notes_on_the_results": {"notes": ["With 2% less and more volume (steps of 0.02 in ln V), and the shape and atoms relaxed, in the same magnetic order, the pressure changes by +5.51 and −5.01 GPa, which is a bulk modulus of 263 GPa. Each 1% of volume changes a by 0.31% and c by 0.38%.", "The integral of the spin density's size, which is 0.21 μB per atom, changes by −11.87% when squeezed and by +13.01% when stretched, so d ln m/d ln V is 6.22. The net moment changes by −0.038 and +0.036 μB per formula unit."]}, "run_times": {"this_property": ["r²SCAN relaxation in a fixed cell, 7 runs (8 atoms, 864 k-points, spin-polarised): from 9 s (2 steps) to 42 s (4 steps) on 16 vCPUs, summing to 2.9 min."]}}